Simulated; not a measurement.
{"formula": "CaPd4As2", "space_group": "Cmmm", "property": "optical response and colour of a metal", "method": {"name": "r²SCAN", "program": "dft", "known_error": "In our tests on 21 metals, its reflectance near 633 nm missed the measured one by 4 percentage points in the median, but by 19 to 28 in copper, TiN and AuAl₂, and in an earlier test by 38 in VN."}, "notes": ["The spectrum is that of independent particles, without local fields or spin–orbit coupling. The free electrons' damping isn't calculated, but taken as 0.1 eV. The transitions between bands are smeared by 0.1 eV, and their lifetimes, which would smooth peaks and dips, are left out.", "A reflectance is a flat surface's at normal incidence, and the colour is that of its mirror reflection in daylight. They and ε are means over polarisations. The film is free-standing and has that mean ε, and the sunlight is AM1.5G. The sphere is far smaller than the wavelength, and a value for a range is a mean over photon energy.", "The lowest plasmon is taken as the first energy at which ε₁ rises through zero with an ε₂ under 2, or under 5 if that zero is sharp. The strongest peak of energy loss can lie far higher. Over 8 eV ε₁ often grazes zero, so the plasmon can be many eV wide, and another zero could have counted. Its energy hasn't been tested against measurement."], "caution": "The crystal's structure or ground state is in some doubt; see the notes after the results.", "structure": {"cell": {"a": 4.335, "b": 13.187, "c": 4.355}, "sites": [["Ca", "2a", 0, 0, 0], ["Pd", "4i", 0, 0.3213, 0], ["Pd", "4j", 0, 0.1807, 0.5], ["As", "4j", 0, 0.4044, 0.5]], "relaxed_in": "r²SCAN", "starting_structure": "a calculated one from the Alexandria database"}, "values": {"unscreened_plasma_energy_of_free_electrons_eV": 4.19, "least_unscreened_plasma_energy_over_polarisations_eV": 4.01, "polarisation_of_plasmon_and_onset": "none, as they are those of the mean ε", "lowest_plasmon_eV": 13.1, "interband_onset_eV": null, "reflectance_percent": {"450 nm": 44, "550 nm": 49, "633 nm": 54, "650 nm": 54}, "permittivity_at_633_nm": {"ε1": -2.5, "ε2": 14}, "interband_ε2": {"0.5 eV": 68, "0.75 eV": 46, "1 eV": 30, "1.25 eV": 23, "1.5 eV": 17, "2 eV": 13, "3 eV": 11, "5 eV": 4.8}, "plasmonic_quality_−ε1/ε2_at_633_nm": 0.19, "colour_CIELAB": {"L*": 76, "a*": 3, "b*": 5, "C*": 5}, "sunlight_absorbed_by_an_opaque_piece_percent": 41, "daylight_through_a_10_nm_film_percent": 34, "width_of_hyperbolic_range_eV": 0.0, "absorption_of_a_small_sphere_in_water_um2_per_um3": {"400 to 700 nm": 21, "700 to 1350 nm": 6.5}, "mean_interband_ε2_from_800_to_2500_nm": 35}, "ground_state": {"method": "r²SCAN", "program": "dft", "energy_above_hull_meV_per_atom": 49, "magnetic_order": "none"}, "notes_on_the_results": {"notes": ["The free electrons' plasma energy is 4.19 eV (4.3 along a, 4.3 along b and 4.0 along c). The mean ε₁ first rises through zero at 4.31 eV, but with an ε₂ of 5.0 that is too damped to count as a plasmon. The lowest zero that is sharp, or has little loss, is the plasmon at 13.10 eV.", "The mean ε₂ of the transitions between bands is already over 1 at 0.3 eV, the lowest energy that is looked at, so no onset is given. A clear window, in which it stays under 1 just above the plasmon, is looked for only where the plasmon lies under 5 eV.", "At 633 nm, by axis, ε is −5.0 + 12i along a, −5.3 + 11i along b and 2.7 + 17i along c. Depending on the polarisation, it reflects 56% along a, 56% along b and 49% along c, a contrast of 7 points.", "The absorption of a small sphere of it in water has no strong, clear peak between 0.5 and 5 eV, but rises to 64 μm² per μm³ by 5 eV. The sphere's plasmon needs ε₁ near −3.5 and a small ε₂.", "From 6.72 eV to 8 eV, the highest that is looked at, ε₁ is negative for one polarisation and positive for another, and that is the widest of several such stretches. But to count as hyperbolic it has to be larger in size than ε₂ in both, and no such range is 0.05 eV wide. Within that stretch it comes nearest at 7.20 eV, where ε is 1.2 + 5.0i along a, −1.0 + 5.1i along b and 1.3 + 4.5i along c.", "The remaining notes are on the crystal's structure and ground state.", "The crystal lies 49 meV per atom above another structure of this formula, one from Alexandria in space group P4_2/mnm."]}, "run_times": {"this_property": ["r²SCAN single point with independent-particle optics (7 atoms, 480 k-points, 240-point k-mesh for the optics, 121 bands, k·p interpolation between the k-points): 2.3 min on 4 vCPUs (Intel Xeon)."]}}